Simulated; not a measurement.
{"formula": "PdV4Se8", "space_group": "F-43m", "property": "relaxed structure and formation energy", "method": {"name": "r²SCAN", "program": "dft", "known_error": "On magnetic metals in our tests, it missed measured formation enthalpies by 0.08 eV per atom and volumes by 2% on average. Its competing phases and elements may have used any of our builds. Put on one zero, their energies agreed within 0.13 meV per atom in nine of ten, but about one magnetic run in fifty ended in another state."}, "notes": ["A learned potential took the relaxation's first steps, and DFT finished it. No distortion of lower symmetry was looked for, except any that an order of spins or orbitals brings, so the crystal may be unstable against one.", "The hull is built from a list of measured and predicted phases of these elements, in the same method. Most of those were relaxed by a learned potential and then loosely by DFT, which in a few left the potential's cell as it was.", "In our tests the cohesive energies of 22 transition metals missed by 0.4 eV per atom on average, and a compound carries its elements' errors in proportion.", "The states at the Fermi level are averaged over about 0.1 eV.", "A label such as Se1 counts that element's sites, in the structure's order.", "Our list of phases has no other structure of this formula, so none was compared.", "Without a U, r²SCAN can turn an insulating sulfide or selenide with moments into a metal, as r²SCAN did GaV₄S₈ in our tests, though most such metals had no gap in HSE06 either.", "r²SCAN can give a metal moments that are too large, or that the real one lacks, and can choose the wrong order."], "caution": "Some of these results are doubtful; see the notes after them.", "structure": {"cell": {"a": 10.269}, "sites": [["Pd", "4a", 0, 0, 0], ["V", "16e", 0.3905, 0.3905, 0.3905], ["Se", "16e", 0.1381, 0.1381, 0.1381], ["Se", "16e", 0.6281, 0.6281, 0.6281]], "relaxed_in": "r²SCAN", "before_relaxation": {"source": "a calculated one from the Alexandria database", "space_group": "F-43m", "cell": {"a": 10.268}, "sites": [["Pd", "4a", 0, 0, 0], ["V", "16e", 0.3912, 0.3912, 0.3912], ["Se", "16e", 0.1389, 0.1389, 0.1389], ["Se", "16e", 0.6294, 0.6294, 0.6294]]}}, "values": {"formation_energy_eV_per_atom": -0.793, "energy_above_hull_meV_per_atom": 60, "cohesive_energy_eV_per_atom": 4.1, "band_gap_eV": 0.0, "states_at_fermi_level_per_eV_per_atom": 0.6, "unenhanced_sommerfeld_coefficient_mJ_per_K2_per_mol_of_atoms": 1.42, "density_g_per_cm3": 5.78, "volume_Å3_per_atom": 20.82, "magnetic_order": "ferromagnetic", "kind_of_order_is_decided_in_this_method": true, "net_moment_μB_per_formula_unit": 6.81, "dimensions_of_bonding": 3, "is_polar": false, "nearest_neighbours_Å": {"V–Se": 2.45, "Pd–Se": 2.46}, "neighbours": {"Pd": "4 Se at 2.46 Å [PdSe₄ tetrahedron]", "V": "6 Se (3 at 2.45 and 3 at 2.62 Å) and 3 V at 3.18 Å [VSe₆ octahedron, angles 76 to 99°]", "Se1": "1 Pd at 2.46 Å and 3 V at 2.62 Å", "Se2": "3 V at 2.45 Å"}, "lowest_mixture_of_other_formulas": [{"formula": "V5Se8", "space_group": "C2/m", "share_of_atoms": 0.8, "formation_energy_eV_per_atom": -0.98, "structure_is_from": "the Materials Project"}, {"formula": "PdSe2", "space_group": "Pbca", "share_of_atoms": 0.139, "formation_energy_eV_per_atom": -0.325, "structure_is_from": "the Materials Project"}, {"formula": "PdSe", "space_group": "P4_2/m", "share_of_atoms": 0.061, "formation_energy_eV_per_atom": -0.389, "structure_is_from": "the Materials Project"}], "energy_above_that_mixture_meV_per_atom": 60}, "notes_on_the_results": {"notes": ["In a separate calculation of its elastic constants at 0 K, a strain lowered the structure's energy, so it came out mechanically unstable. These values are for it undistorted.", "Through its 4 Se, Pd shares corners with 12 V. Through its 6 Se, V shares edges with 6 V, and corners with 3 Pd.", "The formation energy is relative to fcc Pd (ferromagnetic in r²SCAN, unlike the real metal; the moments lower that metal by about 10 meV per Pd atom), bcc V and trigonal Se."]}, "run_times": {"relaxation_and_ground_state": ["The learned potential PET-OMat, first guess at the structure, which DFT may not use (13 atoms): 10 s on 4 vCPUs (AMD EPYC).", "r²SCAN single point, 6 runs (13 atoms): from 9 s (5×5×5 k-mesh, light settings) to 47 s (7×7×7 k-mesh, spin-polarised) on 4 vCPUs, summing to 2.6 min.", "r²SCAN single point, 6 runs (spin-polarised): from 14 s (26 atoms, 64 k-points, light settings) to 48 s (13 atoms, 8×8×8 k-mesh) on 16 vCPUs, summing to 2.8 min.", "r²SCAN relaxation, 2 runs (spin-polarised): 19 s (13 atoms, 6×6×6 k-mesh, 6 steps) and 77 s (26 atoms, 108 k-points, 5 steps) on 16 vCPUs.", "r²SCAN single point with band energies, 2 runs (13 atoms, 8×8×8 k-mesh, spin-polarised): 18 s (bands at 8 k-points) and 30 s (bands at 47 k-points) on 16 vCPUs (AMD EPYC).", "Together these used 95 vCPU-minutes."]}}